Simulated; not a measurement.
{"formula": "Mn3PdPt4", "space_group": "Cmmm", "property": "electric field gradients and quadrupole couplings", "method": {"name": "r²SCAN", "program": "our DFT code", "known_error": "These runs use our DFT code's usual PAW data, as the ground state did."}, "notes": ["The gradients are for atoms at rest. Vzz is the tensor's principal value of largest size. A coupling is the size of eQVzz/h, for the isotope's tabulated quadrupole moment Q (Stone, IAEA, INDC(NDS)-0833, 2021). A site's number counts its element's sites in the structure's order.", "Spin–orbit coupling is left out, which can move the gradients at and beside Pt. In our tests it moved some heavy elements' by next to nothing, and Bi's in Bi₂Se₃ by over half.", "The gradients are those of the magnetic state, whose order, uneven filling of the orbitals or slight distortion can give a site a gradient or an asymmetry that the structure's symmetry forbids. Where it makes a site's atoms differ, the largest is given. An NQR line leaves out the hyperfine field of that order, which would split it.", "The remaining notes are on the crystal's structure and ground state.", "r²SCAN can give a metal moments that are too large, or that the real one lacks, and can choose the wrong order.", "r²SCAN's large moments on Mn made several metals' volumes over 5% too large in our tests."], "caution": "Some of these results are doubtful; see the notes after them.", "structure": {"cell": {"a": 7.631, "b": 7.876, "c": 3.941}, "sites": [["Mn", "2a", 0, 0, 0], ["Mn", "4j", 0, 0.261, 0.5], ["Pd", "2b", 0.5, 0, 0], ["Pt", "4e", 0.25, 0.25, 0], ["Pt", "4h", 0.2371, 0, 0.5]], "relaxed_in": "r²SCAN", "starting_structure": "a calculated one from the Open Quantum Materials Database"}, "values": {"sites": {"Mn1": {"Vzz_1e21_V_per_m2": 2.73, "asymmetry": 0.57, "isotope": "55Mn", "quadrupole_coupling_size_MHz": 21.8, "highest_NQR_line_MHz": 6.18}, "Mn2": {"Vzz_1e21_V_per_m2": -1.2, "asymmetry": 0.09, "isotope": "55Mn", "quadrupole_coupling_size_MHz": 9.61, "highest_NQR_line_MHz": 2.88}, "Pd": {"Vzz_1e21_V_per_m2": -1.85, "asymmetry": 0.26, "isotope": "105Pd", "quadrupole_coupling_size_MHz": 29.6, "highest_NQR_line_MHz": 8.75}, "Pt1": {"Vzz_1e21_V_per_m2": 9.31, "asymmetry": 0.5, "Vzz_axis": "at 24° to its shortest bond (to Mn)"}, "Pt2": {"Vzz_1e21_V_per_m2": 6.33, "asymmetry": 0.56, "Vzz_axis": "along a"}}}, "ground_state": {"method": "r²SCAN", "program": "our DFT code", "energy_above_hull_meV_per_atom": 0, "magnetic_order": "ferrimagnetic"}, "notes_on_the_results": {"notes": ["By Löwdin's projections in our DFT code, Pt1's d orbitals hold 9.11 electrons, and dxy + dx²−y² − (dxz + dyz)/2 − dz² is −0.07, with z along the axis of Vzz; Pt2's d orbitals hold 9.11 electrons, and dxy + dx²−y² − (dxz + dyz)/2 − dz² is −0.09, with z along the axis of Vzz. These counts move charge from anions to cations, so they compare only between sites with like neighbours, and to about 0.03 electron. A positive imbalance makes Vzz more positive, but uneven p orbitals, which aren't counted, often outweigh it.", "The gradient at Pd, Pt1 and Pt2 is what is left of large parts that cancel. In our repeats of gradients over 0.3 × 10²¹ V/m² that passed our other checks, our DFT code's and VASP's sizes differed by over a quarter at 3 of 36 sites of Pd.", "At Mn1, Mn2 and Pd, a coarser mesh of k-points may change the gradient by up to a quarter, or by 0.04 × 10²¹ V/m² where it is small.", "We haven't compared a gradient at Pt1 and Pt2 with measurement, so the known error doesn't cover it."]}, "run_times": {"this_property": ["Our DFT code, r²SCAN single point with electric field gradients (8 atoms, 3,388 k-points, spin-polarised): 2.6 min on 16 vCPUs (Intel Xeon).", "Our DFT code, r²SCAN single point with electric field gradients on a coarser k-mesh as a check (8 atoms, 1,584 k-points, spin-polarised): 45 s on 16 vCPUs (Intel Xeon).", "Our DFT code, r²SCAN single point (8 atoms, 800 k-points, spin-polarised): 40 s on 16 vCPUs (AMD EPYC).", "Together these used 64 vCPU-minutes."]}}